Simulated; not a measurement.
{"material": "amorphous SiO₂/largely crystalline HfO₂ with an oxide layer of 75% U and 25% Yb", "family": "dipole layers between amorphous silica and largely crystalline hafnia", "design": {"dopant": "U", "codopant": "Yb", "share": 25}, "added_cations_1e14_per_cm2": {"U": 5.44, "Yb": 1.81}, "method": "Learned potentials made this structure. NEP89 quenched the two films, and PET-MAD relaxed them, and then, with every mass set to 25 u, melted the middle of the stack at 5000 K, held it at 3200 K for 4.5 ps, cooled it to 1400 K in 9 ps and then to 100 K, and relaxed it. r²SCAN in VASP at 420 eV (PAW, Γ point, dipole correction) then relaxed it for up to 12 steps, towards 0.12 eV/Å. Atoms tagged 0 stayed where the potentials put them, and those tagged 2 moved as one body. A threshold shift is the vacuum step of a blank, which is the same stack with a layer of HfO₂, less this stack's. The learned potential is poor for open 4f shells, so it melted Lu in place of Yb, and only the DFT relaxation tells the two apart. There Yb is trivalent, with its 4f electrons held in the core, so their levels are left out of the gap. Our DFT code has no PAW file of Eu, Gd or Yb with 4f in the core, so VASP calculated these cells. The undoped ones are our DFT code's.", "check_against_measurements": "This method missed its check: for six elements, differences between mean shifts were 0.32 V off, where 0.25 was allowed and predicting no change gives 0.44. That supports a large change's direction, and not its size. The other quantities are unchecked. No measured shift was compared for U. No measured shift was compared for Yb.", "limits": "There is no silicon channel, gate metal or fixed charge, and the layer was put at the interface by hand. The potentials have no explicit long-range electrostatics. PET-MAD's energies favour large dipoles more than r²SCAN's do, so it probably exaggerates differences between layers. The slab's free faces can set its gap. The melt's height is fixed by an assumed volume for each oxide, which the added thickness mostly repeats.", "note": "This is one small glass. Its step scatters from glass to glass by 0.6 to 1.2 V, depending on the layer, so only the mean of many is a prediction. A state's shares are of its weight inside VASP's PAW spheres, and another division would give other shares.", "zero_of_the_shifts": "The blank only adds HfO₂ to HfO₂, which should shift nothing, yet its vacuum step lies 0.26 ± 0.05 V from that of the stack with no layer, for an unknown cause. So the zero of these shifts is unsure by about that much, and those from the blank were mostly more negative than the measured ones. This layer's mean shift is negative from the blank and positive from the stack with no layer, so the calculation doesn't show which way it moves a threshold.", "threshold_shift_of_all_cells_V": {"mean": -0.079, "standard_error": 0.065, "cells": 127, "mean_from_the_stack_with_no_layer": 0.186}, "r2SCAN": {"vacuum_step_hafnia_less_silica_eV": -1.516, "slab_gap_eV": 1.767, "highest_filled_state_shares": {"O": 0.83, "Si": 0.01, "Hf": 0.0, "U": 0.12, "Yb": 0.03}, "lowest_empty_state_shares": {"O": 0.01, "Si": 0.0, "Hf": 0.0, "U": 0.98, "Yb": 0.0}, "threshold_shift_V": -0.043, "largest_force_left_eV_per_angstrom": 1.984, "dopants": {"U": {"effective_coordination_number": 3.92, "oxygen_bond_angstrom": 1.972, "share_of_its_oxygens_on_Si": 0.28, "share_of_its_oxygens_on_Hf": 0.36}, "Yb": {"effective_coordination_number": 5.31, "oxygen_bond_angstrom": 2.249, "share_of_its_oxygens_on_Si": 0.25, "share_of_its_oxygens_on_Hf": 0.58}}, "Si_O_Si_bridges": 40, "oxygens_on_one_Si": 16, "O_O_bonds": 0}, "structure_from_the_learned_potentials": {"cell_angstrom": [10.5, 10.5, 30.0], "elements": "O O Si O O O O Si Si O O Si O O O Si O O Si Si Si O O Si O O O Si O O Si Si O O O O O Si Si O O O Si Si O O Si O O Si O O O O O O O O O Si O Si Si O O O O Si Si O O Si O Hf O Hf O Hf Hf O O Hf Hf O O O O Hf O O O O O O O Hf O Hf O Hf O Hf O O Hf O O Hf O O O Hf O Hf O O O O O Hf O O O Hf O O O O Hf Hf O Hf Hf Hf O O O Hf O O O O O Hf U O O U Yb U O O O O O O O U O O O O U O O U Yb O O O O O O", "tags": "01110100010100111001001000001100110001001010111011101010000110101111011111221112112122221122211211111212211122222222111112111212122112122221122211111111111111111111111111111", "positions_angstrom": [[2.293, 9.936, 7.13], [7.923, 0.674, 9.805], [5.984, 7.812, 12.247], [2.907, 5.529, 10.744], [10.026, 10.475, 7.335], [9.686, 8.307, 11.273], [7.614, 9.796, 6.026], [3.198, 8.731, 6.535], [0.568, 2.601, 8.603], [5.953, 9.856, 20.924], [9.346, 1.275, 5.238], [5.614, 0.31, 12.179], [1.461, 1.271, 8.61], [9.196, 4.045, 5.369], [4.507, 1.428, 12.621], [6.857, 6.35, 9.632], [5.265, 9.254, 12.464], [6.15, 9.936, 8.182], [1.002, 10.329, 8.029], [7.842, 4.46, 11.677], [3.392, 6.002, 7.411], [3.493, 7.612, 7.688], [7.248, 7.664, 13.235], [0.441, 7.893, 5.735], [5.853, 1.203, 6.22], [0.282, 7.858, 7.376], [1.754, 5.787, 7.478], [6.083, 5.442, 6.677], [0.571, 1.169, 14.174], [5.48, 0.346, 10.57], [0.398, 6.431, 8.187], [9.341, 2.633, 6.158], [6.907, 4.889, 10.387], [3.763, 3.093, 10.582], [2.081, 8.043, 5.463], [0.166, 2.857, 7.061], [4.703, 9.292, 6.054], [3.004, 4.268, 9.724], [6.062, 10.117, 6.565], [10.09, 9.16, 5.154], [2.744, 7.89, 13.967], [6.029, 2.026, 8.681], [1.017, 7.744, 16.563], [9.2, 10.286, 5.93], [0.706, 9.567, 9.481], [1.538, 3.739, 9.246], [0.2, 9.602, 11.039], [9.614, 5.577, 7.591], [4.127, 4.072, 13.104], [3.702, 2.785, 12.18], [9.756, 2.512, 9.488], [6.267, 6.156, 8.12], [4.76, 6.751, 12.544], [4.55, 5.86, 6.21], [1.342, 9.44, 12.138], [10.116, 6.56, 5.223], [7.469, 5.895, 5.904], [5.995, 3.833, 6.681], [8.076, 2.392, 7.138], [6.391, 0.584, 9.309], [2.188, 2.538, 12.715], [9.087, 5.544, 6.015], [8.942, 1.663, 10.561], [3.85, 4.76, 8.381], [9.875, 0.576, 11.393], [3.884, 4.415, 18.569], [6.196, 7.459, 10.644], [9.498, 6.827, 10.636], [6.465, 2.39, 7.163], [8.337, 2.861, 11.508], [0.371, 6.512, 9.779], [7.991, 5.374, 17.245], [4.798, 7.774, 19.174], [10.491, 8.343, 19.674], [4.54, 0.459, 22.837], [8.032, 1.721, 24.416], [10.465, 7.754, 17.769], [0.931, 5.582, 20.705], [1.708, 0.434, 17.382], [6.278, 2.872, 24.845], [2.792, 1.839, 21.378], [2.314, 4.622, 17.129], [9.778, 4.306, 23.313], [0.137, 7.832, 15.156], [4.539, 5.708, 22.831], [9.785, 0.43, 24.79], [1.028, 0.464, 22.832], [4.534, 6.968, 24.413], [3.67, 3.776, 15.839], [6.679, 7.231, 20.888], [9.788, 8.121, 24.843], [8.035, 8.437, 23.029], [4.537, 8.435, 23.024], [3.076, 0.94, 18.933], [1.244, 4.492, 18.978], [4.533, 1.721, 24.416], [4.919, 2.369, 20.051], [4.349, 0.547, 20.725], [10.175, 9.683, 21.208], [5.855, 3.689, 18.912], [2.829, 9.738, 21.188], [1.03, 1.721, 24.414], [5.468, 2.114, 17.45], [1.029, 3.188, 23.023], [1.031, 6.972, 24.409], [2.782, 4.65, 21.136], [1.994, 6.469, 16.695], [9.655, 3.216, 19.071], [6.288, 0.43, 24.787], [4.532, 3.182, 23.021], [2.781, 5.679, 24.775], [9.785, 9.558, 23.316], [8.028, 5.714, 22.832], [2.78, 4.302, 23.31], [8.029, 3.187, 23.025], [1.023, 5.712, 22.829], [0.848, 10.063, 18.965], [1.706, 7.27, 20.151], [5.888, 4.861, 20.69], [8.548, 7.74, 14.816], [7.628, 0.875, 15.9], [2.782, 8.119, 24.841], [1.039, 6.101, 12.715], [2.734, 2.979, 19.753], [9.745, 4.326, 21.067], [6.283, 5.679, 24.789], [7.604, 6.326, 18.575], [6.282, 8.12, 24.846], [8.65, 10.43, 17.382], [6.288, 9.554, 23.318], [8.04, 0.463, 22.834], [1.227, 0.469, 20.782], [7.945, 5.598, 20.597], [6.281, 4.306, 23.315], [9.635, 6.751, 20.555], [9.78, 2.872, 24.843], [2.782, 0.429, 24.783], [8.034, 6.968, 24.417], [2.781, 2.87, 24.841], [6.294, 10.065, 17.962], [7.768, 3.772, 19.623], [1.034, 8.438, 23.019], [9.778, 5.68, 24.785], [2.785, 9.554, 23.316], [6.591, 8.495, 19.283], [5.176, 6.075, 15.068], [5.296, 9.838, 15.165], [5.464, 0.74, 16.217], [4.37, 6.313, 20.736], [2.793, 6.51, 12.62], [8.017, 8.77, 16.3], [10.374, 0.278, 16.501], [7.034, 4.58, 13.061], [8.853, 1.556, 18.52], [8.498, 9.132, 19.131], [7.049, 0.664, 12.846], [1.648, 2.552, 17.123], [5.65, 4.39, 14.761], [8.142, 6.055, 15.789], [5.894, 2.548, 14.745], [9.336, 4.544, 17.608], [6.638, 4.426, 17.088], [2.015, 2.582, 14.825], [9.276, 9.701, 13.892], [8.361, 6.929, 9.487], [8.875, 1.055, 13.967], [1.296, 9.528, 14.239], [2.923, 0.852, 15.507], [0.773, 2.212, 19.888], [9.07, 5.58, 11.61], [1.966, 9.096, 16.492], [8.856, 2.808, 14.275], [1.24, 4.274, 15.163]]}, "structure_after_r2SCAN": {"cell_angstrom": [10.5, 10.5, 30.0], "elements": "O O Si O O O O Si Si O O Si O O O Si O O Si Si Si O O Si O O O Si O O Si Si O O O O O Si Si O O O Si Si O O Si O O Si O O O O O O O O O Si O Si Si O O O O Si Si O O Si O Hf O Hf O Hf Hf O O Hf Hf O O O O Hf O O O O O O O Hf O Hf O Hf O Hf O O Hf O O Hf O O O Hf O Hf O O O O O Hf O O O Hf O O O O Hf Hf O Hf Hf Hf O O O Hf O O O O O Hf U O O U Yb U O O O O O O O U O O O O U O O U Yb O O O O O O", "tags": "01110100010100111001001000001100110001001010111011101010000110101111011111221112112122221122211211111212211122222222111112111212122112122221122211111111111111111111111111111", "positions_angstrom": [[2.293, 9.936, 7.13], [7.887, 0.675, 9.839], [5.761, 7.676, 12.093], [2.809, 5.32, 10.843], [10.026, 10.475, 7.335], [9.77, 8.266, 11.332], [7.614, 9.796, 6.026], [3.198, 8.731, 6.535], [0.568, 2.601, 8.603], [4.938, 9.163, 20.719], [9.346, 1.275, 5.238], [5.435, 0.121, 12.079], [1.461, 1.271, 8.61], [9.196, 4.045, 5.369], [4.248, 1.137, 12.526], [6.857, 6.303, 9.613], [5.032, 9.089, 12.289], [6.15, 9.936, 8.182], [1.002, 10.329, 8.029], [7.87, 4.403, 11.686], [3.392, 6.002, 7.411], [3.493, 7.612, 7.688], [6.985, 7.455, 13.117], [0.441, 7.893, 5.735], [5.853, 1.203, 6.22], [0.282, 7.858, 7.376], [1.754, 5.787, 7.478], [6.083, 5.442, 6.677], [0.187, 0.926, 14.08], [5.41, 0.295, 10.494], [0.398, 6.431, 8.187], [9.341, 2.633, 6.158], [6.961, 4.856, 10.387], [3.63, 2.881, 10.438], [2.081, 8.043, 5.463], [0.166, 2.857, 7.061], [4.703, 9.292, 6.054], [2.975, 4.201, 9.686], [6.062, 10.117, 6.565], [10.09, 9.16, 5.154], [2.312, 7.474, 13.889], [6.029, 2.026, 8.681], [0.303, 7.176, 16.371], [9.2, 10.286, 5.93], [0.717, 9.532, 9.454], [1.5, 3.771, 9.185], [0.217, 9.618, 11.002], [9.614, 5.577, 7.591], [4.116, 3.744, 12.884], [3.509, 2.483, 12.004], [9.759, 2.494, 9.5], [6.267, 6.156, 8.12], [4.597, 6.584, 12.413], [4.55, 5.86, 6.21], [1.341, 9.567, 12.117], [10.116, 6.56, 5.223], [7.469, 5.895, 5.904], [5.995, 3.833, 6.681], [8.076, 2.392, 7.138], [6.383, 0.586, 9.294], [2.024, 2.284, 12.616], [9.087, 5.544, 6.015], [8.947, 1.638, 10.576], [3.85, 4.76, 8.381], [9.857, 0.516, 11.33], [3.101, 3.996, 18.592], [6.052, 7.377, 10.523], [9.496, 6.813, 10.66], [6.465, 2.39, 7.163], [8.378, 2.83, 11.557], [0.345, 6.478, 9.784], [7.106, 4.852, 17.171], [3.744, 7.132, 18.981], [9.461, 7.636, 19.427], [3.494, -0.266, 22.611], [6.986, 0.996, 24.19], [9.665, 7.06, 17.501], [-0.067, 4.943, 20.52], [0.885, -0.026, 17.261], [5.232, 2.147, 24.619], [1.745, 1.136, 21.16], [1.533, 4.166, 17.104], [8.732, 3.582, 23.088], [-0.447, 7.179, 14.899], [3.493, 4.984, 22.606], [8.739, -0.294, 24.564], [-0.018, -0.26, 22.607], [3.488, 6.244, 24.187], [2.914, 3.42, 15.508], [5.581, 6.521, 20.674], [8.741, 7.397, 24.617], [6.989, 7.712, 22.804], [3.49, 7.711, 22.799], [1.931, -0.035, 18.945], [0.316, 3.924, 18.77], [3.486, 0.996, 24.19], [3.811, 1.631, 19.721], [3.298, -0.182, 20.555], [9.21, 8.945, 20.959], [4.904, 2.982, 18.751], [1.768, 9.014, 21.012], [-0.017, 0.997, 24.189], [4.627, 1.527, 17.286], [-0.018, 2.464, 22.798], [-0.015, 6.247, 24.184], [1.729, 3.93, 20.932], [1.397, 6.018, 16.576], [8.68, 2.629, 18.938], [5.242, -0.294, 24.562], [3.485, 2.458, 22.795], [1.735, 4.954, 24.549], [8.738, 8.834, 23.091], [6.981, 4.99, 22.607], [1.734, 3.577, 23.085], [6.983, 2.463, 22.8], [-0.023, 4.987, 22.604], [-0.514, 9.54, 18.57], [0.667, 6.624, 19.933], [4.953, 4.039, 20.675], [8.018, 7.252, 14.79], [6.934, 0.303, 15.968], [1.736, 7.394, 24.615], [1.336, 4.918, 13.364], [1.75, 2.304, 19.523], [8.756, 3.651, 20.845], [5.236, 4.954, 24.563], [6.64, 5.802, 18.438], [5.236, 7.396, 24.621], [8.085, 9.891, 17.473], [5.241, 8.83, 23.093], [6.994, -0.261, 22.609], [0.222, -0.234, 20.539], [6.916, 4.973, 20.468], [5.234, 3.581, 23.09], [8.628, 6.085, 20.344], [8.733, 2.148, 24.617], [1.736, -0.295, 24.558], [6.987, 6.244, 24.191], [1.735, 2.146, 24.615], [5.176, 9.353, 17.752], [6.786, 3.245, 19.383], [-0.012, 7.714, 22.793], [8.732, 4.956, 24.559], [1.739, 8.83, 23.09], [5.528, 7.857, 19.091], [4.533, 5.556, 14.739], [4.76, 9.282, 14.898], [4.774, 0.159, 16.021], [3.405, 5.488, 20.455], [2.867, 5.794, 12.963], [7.531, 8.362, 16.204], [9.563, 0.31, 16.395], [6.977, 4.432, 13.049], [7.75, 0.98, 18.543], [7.483, 8.448, 18.953], [6.815, 0.473, 12.84], [1.45, 1.997, 17.365], [5.501, 3.972, 14.601], [7.262, 5.577, 15.71], [5.427, 2.094, 14.717], [8.423, 3.996, 17.515], [5.756, 3.901, 16.945], [1.564, 2.215, 14.667], [8.954, 9.376, 13.983], [8.336, 6.959, 9.55], [8.407, 0.67, 14.296], [0.922, 9.063, 14.063], [2.354, 0.319, 15.51], [-0.204, 1.536, 19.598], [9.08, 5.573, 11.674], [1.039, 8.656, 16.34], [8.192, 2.422, 14.654], [0.339, 3.5, 15.581]]}, "run_times": ["melt and quench of 2 cells with the learned potential PET-MAD, 64 runs (173 atoms): 2,969 to 5,810 s each on 4 vCPUs (AMD EPYC, Intel Xeon).", "r²SCAN relaxation in VASP, 127 runs (173 atoms): 1,730 to 6,597 s each on 16 vCPUs (AMD EPYC, Intel Xeon).", "HSE06 single point in VASP, 4 runs (173 atoms): 1,782 to 3,195 s each on 16 vCPUs (AMD EPYC, Intel Xeon).", "r²SCAN relaxation in VASP, with no result as it passed its time limit: 24,004 s on 16 vCPUs (Intel Xeon)."]}